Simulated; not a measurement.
{"formula": "Ba3Al2As4", "space_group": "C2/c", "property": "spin–orbit splittings at the band edges", "method": {"name": "r²SCAN with spin–orbit coupling", "program": "dft", "known_error": "In our tests on 11 semiconductors with no atom heavier than tellurium, r²SCAN's split-off energies were typically 5% under the measured ones (in Carrier and Wei, arXiv:cond-mat/0403409), while its gaps are usually too narrow, and its spin splittings have had only one test against measurement (Sakano et al., arXiv:1205.3005)."}, "notes": ["The bands, and so the gap, were made self-consistent with spin–orbit coupling, with no atom moved.", "The crystal has an inversion, which with time reversal keeps every level twofold, so no band's spins are split.", "The remaining notes are on the crystal's structure and ground state.", "The gap in r²SCAN+rVV10 is typically 20 to 30% too narrow, by our tests."], "caution": "Some of these results are doubtful; see the notes after them.", "values": {"r²SCAN_gap_without_the_coupling_eV": 1.35, "r²SCAN_gap_with_the_coupling_eV": 1.32, "valence_top_at": "Γ", "conduction_bottom_at": "Γ", "valence_spin_splitting_meV": 0, "valence_spin_splitting_coefficient_α_eV_Å": 0, "conduction_spin_splitting_meV": 0, "conduction_spin_splitting_coefficient_α_eV_Å": 0}, "structure": {"cell": {"a": 13.924, "b": 10.75, "c": 7.174, "beta": 94.4}, "sites": [["Ba", "4e", 0, 0.1002, 0.25], ["Ba", "8f", 0.1282, 0.3713, 0.5705], ["Al", "8f", 0.2057, 0.1231, 0.9334], ["As", "8f", 0.1196, 0.3164, 0.0289], ["As", "8f", 0.1665, 0.0735, 0.5972]], "relaxed_in": "r²SCAN+rVV10", "starting_structure": "a calculated one from the Alexandria database"}, "ground_state": {"method": "r²SCAN+rVV10", "program": "dft", "energy_above_hull_meV_per_atom": 10, "magnetic_order": "none"}, "notes_on_the_results": {"notes": ["Without the coupling, the valence edge at Γ has three levels within 430 meV. With it, the second pair of levels there lies 356 meV lower than the first, and the third 543 meV lower. The closest fit to one threefold level has a split-off energy of 237 meV. That doesn't count as a value, since levels so far apart may be unrelated, and fit by chance.", "Without the coupling, the conduction edge isn't a threefold level that lies clear of the other bands, so it gets no split-off energy.", "The remaining notes are on the crystal's structure and ground state.", "The crystal lies 10 meV per atom above another structure of this formula, one from the Materials Project in space group Pnma."]}, "run_times": {"this_property": ["r²SCAN single point (18 atoms, 24 k-points): 12 s on 4 vCPUs (AMD EPYC).", "r²SCAN single point (18 atoms, 80 k-points): 11 s on 16 vCPUs (AMD EPYC).", "r²SCAN single point with band energies (18 atoms, 24 k-points, bands at 50 k-points): 14 s on 16 vCPUs (AMD EPYC).", "r²SCAN single point with band energies (18 atoms, 24 k-points, bands at 5 k-points): 16 s on 4 vCPUs (AMD EPYC).", "r²SCAN+SOC single point with band energies (18 atoms, 24 k-points, with a search for the band edges over many further k-points): 27 s on 16 vCPUs (AMD EPYC).", "Together these used 16 vCPU-minutes."]}}